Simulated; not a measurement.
{"formula": "SrLaPt2Ge4", "space_group": "Amm2", "property": "optical response and colour of a metal", "method": {"name": "r²SCAN", "program": "dft", "known_error": "In our tests on 21 metals, its reflectance near 633 nm missed the measured one by 4 percentage points in the median, but by 19 to 28 in copper, TiN and AuAl₂, and in an earlier test by 38 in VN."}, "notes": ["The spectrum is that of independent particles, without local fields or spin–orbit coupling. The free electrons' damping isn't calculated, but taken as 0.1 eV. The transitions between bands are smeared by 0.1 eV, and their lifetimes, which would smooth peaks and dips, are left out.", "A reflectance is a flat surface's at normal incidence, and the colour is that of its mirror reflection in daylight. They and ε are means over polarisations. The film is free-standing and has that mean ε, and the sunlight is AM1.5G. The sphere is far smaller than the wavelength, and a value for a range is a mean over photon energy.", "r²SCAN misplaces the f levels of La, so the transitions from or to them are unreliable.", "The lowest plasmon is taken as the first energy at which ε₁ rises through zero with an ε₂ under 2, or under 5 if that zero is sharp. The strongest peak of energy loss can lie far higher. Over 8 eV ε₁ often grazes zero, so the plasmon can be many eV wide, and another zero could have counted. Its energy hasn't been tested against measurement."], "structure": {"cell": {"a": 4.38, "b": 4.472, "c": 17.514}, "sites": [["Sr", "2a", 0, 0, 0], ["La", "2b", 0.5, 0, 0.2162], ["Pt", "2a", 0, 0, 0.786], ["Pt", "2b", 0.5, 0, 0.4256], ["Ge", "2a", 0, 0, 0.3566], ["Ge", "2a", 0, 0, 0.6458], ["Ge", "2b", 0.5, 0, 0.5682], ["Ge", "2b", 0.5, 0, 0.8571]], "relaxed_in": "r²SCAN", "starting_structure": "a calculated one from the Open Quantum Materials Database"}, "values": {"unscreened_plasma_energy_of_free_electrons_eV": 4.42, "least_unscreened_plasma_energy_over_polarisations_eV": 2.49, "polarisation_of_plasmon_and_onset": "along a", "lowest_plasmon_eV": 13.12, "interband_onset_eV": null, "reflectance_percent": {"450 nm": 45, "550 nm": 45, "633 nm": 46, "650 nm": 46}, "permittivity_at_633_nm": {"ε1": 1.3, "ε2": 13}, "interband_ε2": {"0.5 eV": 58, "0.75 eV": 33, "1 eV": 25, "1.25 eV": 18, "1.5 eV": 14, "2 eV": 13, "3 eV": 11, "5 eV": 7.4}, "colour_CIELAB": {"L*": 73, "a*": 1, "b*": 0, "C*": 1}, "sunlight_absorbed_by_an_opaque_piece_percent": 45, "daylight_through_a_10_nm_film_percent": 33, "width_of_hyperbolic_range_eV": 0.0, "absorption_of_a_small_sphere_in_water_um2_per_um3": {"400 to 700 nm": 18, "700 to 1350 nm": 7.9}, "mean_interband_ε2_from_800_to_2500_nm": 26}, "ground_state": {"method": "r²SCAN", "program": "dft", "energy_above_hull_meV_per_atom": 4, "magnetic_order": "none"}, "notes_on_the_results": {"notes": ["The free electrons' plasma energy is 4.42 eV (5.3 along a, 4.9 along b and 2.5 along c). The plasmon is given for light polarised along a, where the crystal conducts best. That polarisation's ε₁ first rises through zero at 2.03 eV, but with an ε₂ of 12 that is too damped to count as a plasmon. The lowest zero that is sharp, or has little loss, is the plasmon at 13.12 eV.", "For light polarised along a, the ε₂ of the transitions between bands is already over 1 at 0.3 eV, the lowest energy that is looked at, so no onset is given. A clear window, in which it stays under 1 just above the plasmon, is looked for only where the plasmon lies under 5 eV.", "At 633 nm, by axis, ε is −1.4 + 11i along a, 1.3 + 11i along b and 3.9 + 18i along c. Depending on the polarisation, it reflects 47% along a, 41% along b and 49% along c, a contrast of 8 points.", "The absorption of a small sphere of it in water has no strong, clear peak between 0.5 and 5 eV, but rises to 55 μm² per μm³ by 5 eV. The sphere's plasmon needs ε₁ near −3.5 and a small ε₂.", "From 2.69 eV to 6.47 eV, ε₁ is negative for one polarisation and positive for another, and that is the widest of several such stretches. But to count as hyperbolic it has to be larger in size than ε₂ in both, and no such range is 0.05 eV wide. Within that stretch it comes nearest at 5.51 eV, where ε is 0.66 + 6.9i along a, 2.0 + 7.1i along b and −1.9 + 6.8i along c."]}, "run_times": {"this_property": ["r²SCAN single point with independent-particle optics (8 atoms, 384 k-points, 192-point k-mesh for the optics, 134 bands, k·p interpolation between the k-points): 2.0 min on 4 vCPUs (AMD EPYC)."]}}